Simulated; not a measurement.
{"series": "Wet etching of Ge(SiH₃)(OH)₂–SiH₃, with 6 further water molecules", "what_changes": "the etchant", "about": "These values are gathered from the members' own records, and the series may have further members that aren't given here. A pair of members is compared in the methods that have both. The methods disagree on it if two put it in opposite orders, each by more than any stated margin, and it's otherwise too close to tell if one is within that margin. Signs are counted likewise. A percentage is null where the mean size is within the margin. Agreement between methods doesn't show that they're right.", "quantities": [{"quantity": "the free-energy barrier at 25 °C, in kJ/mol, as the largest rise from the separate reactants, their complex or an intermediate", "methods_and_checks": ["Each cluster is a free molecule, whose name gives the bond that breaks after a dash, or as atoms 1 and 2 of its SMILES, and one step's rate isn't a film's etch rate. The functionals' values are def2-TZVPD single points by PySCF 2.15.1, in SMD water unless another continuum is named, on B3LYP-D4's structures, which a learned potential proposed, and with B3LYP-D4's vibrations. Any CCSD(T) is Psi4 1.11's DLPNO, with MP2's correction to the basis limit and ωB97M-V's solvation. The separate reactants are the cluster alone, and the etchant with its waters, each at 1 mol/L but for water, which is pure. Every method's barrier is along the path whose top is the lowest found by ωB97M-V, though it may start from a minimum beside that path, and every method's highest free energy is on that same path, which needn't be the lowest by the other methods. These calculations missed their check against measurements. ωB97M-V's barriers are 13 kJ/mol (17%) off on average for molecules in water, and order 49 of 53 clearly different pairs rightly, but its differences are about as far off as the measured ones are large. Against films' etch rates it's 27 kJ/mol (30%) off for Si, Ge and their compounds, and 44 (54%) too low for metals' oxides. It orders only 24 of 35 clear pairs of films rightly, and wrongly makes nitride faster than silica in dilute HF, and Ge slower than Si in H₂O₂.", {"for": ["OH⁻"], "about": "Water's own path also runs in such a bath, so a barrier above water's doesn't mean that this etchant slows the step."}, {"for": ["H₂O₂, as an oxidant", "HO₂⁻, as an oxidant"], "about": "In our oxidations by peroxides, ωB97M-V is on average 14 kJ/mol (about 12% of the barrier) above CCSD(T) at 100 highest saddles whose O–O is over 1.7 Å, by up to 49, but on average level with it at 292 shorter ones. So a barrier with a long O–O is probably too high, and its choice between two mechanisms with unlike O–O lengths is unreliable."}, {"for": ["H₂O₂, as an oxidant", "HO₂⁻, as an oxidant"], "about": "The products' complex is the lowest oxidised form that was found, which may lie further steps beyond the last saddle."}], "members": [{"member": "water", "note": "Direct. Its record lists a doubt.", "ωB97M-V": 151.5, "PBE0-D3(BJ)": 141.9, "r²SCAN-D4": 138.7, "LC-ωPBE-D3(BJ)": 160.8, "ωB97M-V in C-PCM": 157.2}, {"member": "OH⁻", "note": "Associative.", "ωB97M-V": 76.6, "PBE0-D3(BJ)": 77.0, "r²SCAN-D4": 78.0, "LC-ωPBE-D3(BJ)": 95.1, "ωB97M-V in C-PCM": 65.5}, {"member": "HF", "note": "Associative.", "ωB97M-V": 146.7, "PBE0-D3(BJ)": 140.0, "r²SCAN-D4": 137.1, "LC-ωPBE-D3(BJ)": 160.4, "ωB97M-V in C-PCM": 148.9}, {"member": "F⁻", "note": "Direct.", "ωB97M-V": 138.9, "PBE0-D3(BJ)": 135.5, "r²SCAN-D4": 134.0, "LC-ωPBE-D3(BJ)": 158.9, "ωB97M-V in C-PCM": 124.5}, {"member": "HF₂⁻", "note": "Associative.", "ωB97M-V": 140.1, "PBE0-D3(BJ)": 131.0, "r²SCAN-D4": 133.6, "LC-ωPBE-D3(BJ)": 148.2, "ωB97M-V in C-PCM": 135.8}, {"member": "H₂O₂, as an oxidant", "note": "Oxidation in several steps.", "ωB97M-V": 81.8, "PBE0-D3(BJ)": 74.9, "r²SCAN-D4": 65.1, "LC-ωPBE-D3(BJ)": 105.7, "ωB97M-V in C-PCM": 91.6}, {"member": "HO₂⁻, as an oxidant", "note": "Oxidation in several steps.", "ωB97M-V": 32.3, "PBE0-D3(BJ)": 27.4, "r²SCAN-D4": 23.5, "LC-ωPBE-D3(BJ)": 54.0, "ωB97M-V in C-PCM": 10.9}], "agreement": {"margin": 4.0, "all methods": {"on_each_member's_sign": {"agree": 7, "disagree": 0}, "on_each_pair's_order": {"agree": 15, "disagree": 2, "too_close_to_tell": 4}}, "PBE0-D3(BJ) against ωB97M-V": {"on_each_member's_sign": {"agree": 7, "disagree": 0}, "on_each_pair's_order": {"agree": 18, "disagree": 0, "too_close_to_tell": 3}, "mean_difference": -5.74, "mean_absolute_difference_as_percent_of_the_mean_size": 5.3, "mean_absolute_difference_in_changes_between_members_as_percent_of_their_mean_size": 7.8}, "r²SCAN-D4 against ωB97M-V": {"on_each_member's_sign": {"agree": 7, "disagree": 0}, "on_each_pair's_order": {"agree": 16, "disagree": 1, "too_close_to_tell": 4}, "mean_difference": -8.27, "mean_absolute_difference_as_percent_of_the_mean_size": 7.9, "mean_absolute_difference_in_changes_between_members_as_percent_of_their_mean_size": 13.2}, "LC-ωPBE-D3(BJ) against ωB97M-V": {"on_each_member's_sign": {"agree": 7, "disagree": 0}, "on_each_pair's_order": {"agree": 17, "disagree": 0, "too_close_to_tell": 4}, "mean_difference": 16.5, "mean_absolute_difference_as_percent_of_the_mean_size": 15.0, "mean_absolute_difference_in_changes_between_members_as_percent_of_their_mean_size": 14.1}, "ωB97M-V in C-PCM against ωB97M-V": {"on_each_member's_sign": {"agree": 7, "disagree": 0}, "on_each_pair's_order": {"agree": 20, "disagree": 0, "too_close_to_tell": 1}, "mean_difference": -4.79, "mean_absolute_difference_as_percent_of_the_mean_size": 9.0, "mean_absolute_difference_in_changes_between_members_as_percent_of_their_mean_size": 26.5}}}, {"quantity": "the path's highest free energy above the separate reactants at 25 °C, in kJ/mol", "methods_and_checks": ["Each cluster is a free molecule, whose name gives the bond that breaks after a dash, or as atoms 1 and 2 of its SMILES, and one step's rate isn't a film's etch rate. The functionals' values are def2-TZVPD single points by PySCF 2.15.1, in SMD water unless another continuum is named, on B3LYP-D4's structures, which a learned potential proposed, and with B3LYP-D4's vibrations. Any CCSD(T) is Psi4 1.11's DLPNO, with MP2's correction to the basis limit and ωB97M-V's solvation. The separate reactants are the cluster alone, and the etchant with its waters, each at 1 mol/L but for water, which is pure. Every method's barrier is along the path whose top is the lowest found by ωB97M-V, though it may start from a minimum beside that path, and every method's highest free energy is on that same path, which needn't be the lowest by the other methods. These calculations missed their check against measurements. ωB97M-V's barriers are 13 kJ/mol (17%) off on average for molecules in water, and order 49 of 53 clearly different pairs rightly, but its differences are about as far off as the measured ones are large. Against films' etch rates it's 27 kJ/mol (30%) off for Si, Ge and their compounds, and 44 (54%) too low for metals' oxides. It orders only 24 of 35 clear pairs of films rightly, and wrongly makes nitride faster than silica in dilute HF, and Ge slower than Si in H₂O₂.", {"for": ["OH⁻"], "about": "Water's own path also runs in such a bath, so a barrier above water's doesn't mean that this etchant slows the step."}, {"for": ["H₂O₂, as an oxidant", "HO₂⁻, as an oxidant"], "about": "In our oxidations by peroxides, ωB97M-V is on average 14 kJ/mol (about 12% of the barrier) above CCSD(T) at 100 highest saddles whose O–O is over 1.7 Å, by up to 49, but on average level with it at 292 shorter ones. So a barrier with a long O–O is probably too high, and its choice between two mechanisms with unlike O–O lengths is unreliable."}, {"for": ["H₂O₂, as an oxidant", "HO₂⁻, as an oxidant"], "about": "The products' complex is the lowest oxidised form that was found, which may lie further steps beyond the last saddle."}], "members": [{"member": "water", "ωB97M-V": 151.5, "PBE0-D3(BJ)": 141.9, "r²SCAN-D4": 138.7, "LC-ωPBE-D3(BJ)": 160.8, "ωB97M-V in C-PCM": 157.2}, {"member": "OH⁻", "ωB97M-V": 76.6, "PBE0-D3(BJ)": 77.0, "r²SCAN-D4": 75.6, "LC-ωPBE-D3(BJ)": 95.1, "ωB97M-V in C-PCM": 65.5}, {"member": "HF", "ωB97M-V": 146.7, "PBE0-D3(BJ)": 140.0, "r²SCAN-D4": 137.1, "LC-ωPBE-D3(BJ)": 160.4, "ωB97M-V in C-PCM": 148.9}, {"member": "F⁻", "ωB97M-V": 138.9, "PBE0-D3(BJ)": 135.5, "r²SCAN-D4": 134.0, "LC-ωPBE-D3(BJ)": 158.9, "ωB97M-V in C-PCM": 124.5}, {"member": "HF₂⁻", "ωB97M-V": 140.1, "PBE0-D3(BJ)": 131.0, "r²SCAN-D4": 133.6, "LC-ωPBE-D3(BJ)": 148.2, "ωB97M-V in C-PCM": 135.8}, {"member": "H₂O₂, as an oxidant", "ωB97M-V": 81.8, "PBE0-D3(BJ)": 74.9, "r²SCAN-D4": 65.1, "LC-ωPBE-D3(BJ)": 105.7, "ωB97M-V in C-PCM": 91.6}, {"member": "HO₂⁻, as an oxidant", "ωB97M-V": 32.3, "PBE0-D3(BJ)": 27.4, "r²SCAN-D4": 23.5, "LC-ωPBE-D3(BJ)": 54.0, "ωB97M-V in C-PCM": 10.9}], "agreement": {"margin": 4.0, "all methods": {"on_each_member's_sign": {"agree": 7, "disagree": 0}, "on_each_pair's_order": {"agree": 15, "disagree": 2, "too_close_to_tell": 4}}, "PBE0-D3(BJ) against ωB97M-V": {"on_each_member's_sign": {"agree": 7, "disagree": 0}, "on_each_pair's_order": {"agree": 18, "disagree": 0, "too_close_to_tell": 3}, "mean_difference": -5.74, "mean_absolute_difference_as_percent_of_the_mean_size": 5.3, "mean_absolute_difference_in_changes_between_members_as_percent_of_their_mean_size": 7.8}, "r²SCAN-D4 against ωB97M-V": {"on_each_member's_sign": {"agree": 7, "disagree": 0}, "on_each_pair's_order": {"agree": 16, "disagree": 1, "too_close_to_tell": 4}, "mean_difference": -8.61, "mean_absolute_difference_as_percent_of_the_mean_size": 7.9, "mean_absolute_difference_in_changes_between_members_as_percent_of_their_mean_size": 11.9}, "LC-ωPBE-D3(BJ) against ωB97M-V": {"on_each_member's_sign": {"agree": 7, "disagree": 0}, "on_each_pair's_order": {"agree": 17, "disagree": 0, "too_close_to_tell": 4}, "mean_difference": 16.5, "mean_absolute_difference_as_percent_of_the_mean_size": 15.0, "mean_absolute_difference_in_changes_between_members_as_percent_of_their_mean_size": 14.1}, "ωB97M-V in C-PCM against ωB97M-V": {"on_each_member's_sign": {"agree": 7, "disagree": 0}, "on_each_pair's_order": {"agree": 20, "disagree": 0, "too_close_to_tell": 1}, "mean_difference": -4.79, "mean_absolute_difference_as_percent_of_the_mean_size": 9.0, "mean_absolute_difference_in_changes_between_members_as_percent_of_their_mean_size": 26.5}}}, {"quantity": "the free energy of the whole reaction with the neutral reagent, between separate molecules with no explicit water at 25 °C, in kJ/mol", "methods_and_checks": ["Each cluster is a free molecule, whose name gives the bond that breaks after a dash, or as atoms 1 and 2 of its SMILES, and one step's rate isn't a film's etch rate. The functionals' values are def2-TZVPD single points by PySCF 2.15.1, in SMD water unless another continuum is named, on B3LYP-D4's structures, which a learned potential proposed, and with B3LYP-D4's vibrations. Any CCSD(T) is Psi4 1.11's DLPNO, with MP2's correction to the basis limit and ωB97M-V's solvation. The separate reactants are the cluster alone, and the etchant with its waters, each at 1 mol/L but for water, which is pure.", "Against eight measured equilibria, ωB97M-V's net reactions are 28 kJ/mol (109%) too favourable for the four in which HF replaces a borate's OH, and 6 (47%) off on average for the rest.", {"for": ["HF"], "about": "Against the NBS tables (Wagman et al., J. Phys. Chem. Ref. Data 11, Suppl. 2, 1982), ωB97M-V in SMD hydrates a lone HF 14 kJ/mol (43%) too weakly, and a water 4 kJ/mol (16%) too strongly, which by itself makes the side with HF too high."}], "members": [{"member": "water", "ωB97M-V": -41.9, "PBE0-D3(BJ)": -27.2, "r²SCAN-D4": -40.2, "LC-ωPBE-D3(BJ)": -33.3, "CCSD(T)": -37.3, "ωB97M-V in C-PCM": -43.0}, {"member": "HF", "ωB97M-V": -73.9, "PBE0-D3(BJ)": -56.6, "r²SCAN-D4": -72.8, "LC-ωPBE-D3(BJ)": -64.5, "CCSD(T)": -65.0, "ωB97M-V in C-PCM": -73.4}, {"member": "H₂O₂, as an oxidant", "ωB97M-V": -456.6, "PBE0-D3(BJ)": -434.8, "r²SCAN-D4": -448.8, "LC-ωPBE-D3(BJ)": -449.6, "CCSD(T)": -465.3, "ωB97M-V in C-PCM": -457.1}], "agreement": {"margin": 4.0, "all methods": {"on_each_member's_sign": {"agree": 3, "disagree": 0}, "on_each_pair's_order": {"agree": 3, "disagree": 0}}, "PBE0-D3(BJ) against ωB97M-V": {"on_each_member's_sign": {"agree": 3, "disagree": 0}, "on_each_pair's_order": {"agree": 3, "disagree": 0}, "mean_difference": 17.9, "mean_absolute_difference_as_percent_of_the_mean_size": 9.4, "mean_absolute_difference_in_changes_between_members_as_percent_of_their_mean_size": 1.7}, "r²SCAN-D4 against ωB97M-V": {"on_each_member's_sign": {"agree": 3, "disagree": 0}, "on_each_pair's_order": {"agree": 3, "disagree": 0}, "mean_difference": 3.53, "mean_absolute_difference_as_percent_of_the_mean_size": 1.9, "mean_absolute_difference_in_changes_between_members_as_percent_of_their_mean_size": 1.6}, "LC-ωPBE-D3(BJ) against ωB97M-V": {"on_each_member's_sign": {"agree": 3, "disagree": 0}, "on_each_pair's_order": {"agree": 3, "disagree": 0}, "mean_difference": 8.33, "mean_absolute_difference_as_percent_of_the_mean_size": 4.4, "mean_absolute_difference_in_changes_between_members_as_percent_of_their_mean_size": 0.6}, "CCSD(T) against ωB97M-V": {"on_each_member's_sign": {"agree": 3, "disagree": 0}, "on_each_pair's_order": {"agree": 3, "disagree": 0}, "mean_difference": 1.6, "mean_absolute_difference_as_percent_of_the_mean_size": 3.9, "mean_absolute_difference_in_changes_between_members_as_percent_of_their_mean_size": 4.2}, "ωB97M-V in C-PCM against ωB97M-V": {"on_each_member's_sign": {"agree": 3, "disagree": 0}, "on_each_pair's_order": {"agree": 3, "disagree": 0}, "mean_difference": -0.367, "mean_absolute_difference_as_percent_of_the_mean_size": 0.4, "mean_absolute_difference_in_changes_between_members_as_percent_of_their_mean_size": 0.4}}}]}